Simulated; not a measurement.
{"formula": "CdTe", "space_group": "F-43m", "property": "point defect", "of": {"defect": "F on Te's site"}, "method": {"name": "DD-RSH-CAM supercell at one k-point, with the atoms relaxed from where r²SCAN+rVV10 left them after a search in PBEsol, and corrected for its size, with r²SCAN+rVV10's changes of energy in a larger supercell of 128 atoms", "program": "VASP 6.6.1, with our DFT code for the band gap and the permittivities, and pydefect 0.10.1 for the correction", "known_error": "Seventeen donors' levels were 0.19 eV from measured ones on average, but the six deeper than 0.1 eV were 0.4 off and the worst 1.7; those tests had no larger supercell and no relaxation in the hybrid."}, "notes": ["Charges from +1 to −1 were calculated, in a supercell of 54 atoms whose images lie 13.8 Å apart. There, at one mean-value k-point, away from Γ, VASP relaxed nine defect structures with PBEsol, and then, with r²SCAN+rVV10, the best at each charge that the defect held. A relaxation stops, often at its first step in the second functional, once it is predicted to gain under 4 meV more in the first or 8 meV in the second, and that gain is counted. One that runs out of steps may have up to 50 meV left. The size correction (after Kumagai and Oba) uses a static permittivity of 10.5.", "Only the nearest neighbours are listed, so longer bonds may be left out.", "The remaining notes are on the crystal's structure and ground state.", "Without spin–orbit coupling, a narrow gap in r²SCAN+rVV10 of a compound of Sb, Te, Hg or Tl can be too wide as well as too narrow.", "With spin–orbit coupling a gap in r²SCAN+rVV10 is usually too narrow, so it needn't be nearer the real one than the gap without."], "values": {"host_band_gap_eV": 1.97, "stable_charges": [1, -1], "transition_levels": [{"charges": "+1/-1", "above_valence_band_eV": 1.57, "below_conduction_band_eV": 0.4}]}, "structure": {"cell": {"a": 6.52}, "sites": [["Cd", "4a", 0, 0, 0], ["Te", "4c", 0.25, 0.25, 0.25]], "relaxed_in": "r²SCAN+rVV10", "starting_structure": "a measured one from the Crystallography Open Database"}, "ground_state": {"method": "r²SCAN+rVV10", "program": "our DFT code", "energy_above_hull_meV_per_atom": 0, "magnetic_order": "none"}, "notes_on_the_results": {"notes": ["VASP then relaxed the perfect cell and three of the defect's structures in DD-RSH-CAM, on the same lattice but without dispersion forces. The perfect cell's atoms hardly moved. The valence-band top is the perfect cell's highest level, moved by r²SCAN's step from its k-point to the true top, and the gap of 2.0 eV is DD-RSH-CAM's by our DFT code. These values leave out spin–orbit coupling, which narrows the ground state's gap by 0.26 eV. DD-RSH-CAM's share of exact exchange falls from 100% at short range to 13% at long range, which is the inverse of the crystal's electronic permittivity, and is half way between at 0.4 Å.", "With r²SCAN+rVV10, VASP also relaxed the states that are stable or nearly so in a larger supercell, of 128 atoms whose images lie 18.4 Å apart, and corrected them likewise. That changed their energies by 0.00 eV at +1, −0.07 eV at 0 and −0.05 eV at −1. DD-RSH-CAM wasn't run in that cell, and its energies at those charges are given the same changes.", "As the Fermi level rises through the gap, the defect's charge goes from +1 to −1. (+1/−1) lies 1.57 eV above the valence-band top and 0.40 eV below the conduction-band bottom. It takes more than one electron at once (negative U), and there the charge 0 lies 0.37 eV higher.", "Counting from the valence-band top, the study from r²SCAN+rVV10's energies, in HSE06's gap of 1.6 eV, has (+1/−1) at 1.14 eV. That puts (+1/−1) 0.43 eV below HSE06's conduction-band bottom.", "At a charge of +1, it has 2 Cd at 2.21 Å, where Te had 4 Cd at 2.82 Å, and lies 0.8 Å off the site. At a charge of −1, it has 3 Cd at 2.22 to 2.95 Å, where Te had 4 Cd at 2.82 Å, and lies 1.2 Å off the site, and 2 Cd atoms have moved 0.8 to 1.0 Å towards the defect's site.", "The defect's own relaxation in DD-RSH-CAM gained 0.02 eV at +1, 0.02 eV at 0 and 0.02 eV at −1.", "The following capture's numbers are only for information, and aren't settled, since one of its two states isn't counted as stable. At a charge of −1 the defect can capture a hole from the valence-band top, which frees 1.20 eV. The atoms then move, by 10.4 amu^½ Å in mass-weighted distance, and give 0.52 eV to phonons, so the emission peaks at 0.68 eV. Of that relaxation, 0.06 eV is the correction for the cell's size, mostly for the ions' polarisation beyond it. The motion and its forces are only those within the cell. By the forces that set off that motion, the phonons' mean energy is 14 meV, and so the Huang–Rhys factor is 38. That makes the band 0.20 eV wide at half its height in the cold, and 0.39 eV at 300 K. The two states' parabolas cross 0.22 eV up, which is the classical barrier to capture without light. Any error in DD-RSH-CAM's gap passes into these energies. This capture is at the level (0/−1), 1.20 eV above the valence-band top and 0.77 eV below the conduction-band bottom. That isn't among the levels above, since the state at a charge of 0 misses being stable by 0.37 eV where it comes nearest. In that state, with one unpaired electron and 35% of the atoms' spin on two Cd, it has 4 Cd at 2.27 to 3.01 Å, where Te had 4 Cd at 2.82 Å, and lies 0.6 Å off the site."]}, "run_times": {"this_property": ["Our DFT code, r²SCAN DFPT permittivity and Born charges with their ground state (2 atoms, 7×7×7 k-mesh, 10×10×10 k-mesh for the density and further k-points of its own for the field's response): 17 s on 4 vCPUs (AMD EPYC).", "Our DFT code, RPA@r²SCAN dielectric matrix at one q-point with its ground state (2 atoms, 2×2×2 k-mesh, 622 empty bands, 150 eV screening cutoff): 3 s on 4 vCPUs (AMD EPYC).", "Our DFT code, DD-RSH-CAM single point (2 atoms, 6×6×6 k-mesh): 12 s on 16 vCPUs (AMD EPYC).", "Our DFT code, r²SCAN single point, 2 runs (2 atoms): 2 s (5×5×5 k-mesh) and 3 s (8×8×8 k-mesh) on 4 vCPUs (Intel Xeon 6975P-C).", "Our DFT code, r²SCAN single point with band energies, 3 runs (2 atoms): from 3 s (7×7×7 k-mesh, bands at 4 k-points) to 5 s (5×5×5 k-mesh, bands at 2 k-points) on 4 vCPUs, summing to 12 s.", "Our DFT code, HSE06 single point (2 atoms, 6×6×6 k-mesh): 4 s on 16 vCPUs (AMD EPYC).", "Our DFT code, r²SCAN DFPT Γ-point phonons, permittivity and Born charges with their ground state (2 atoms, 7×7×7 k-mesh, 10×10×10 k-mesh for the density and further k-points of its own for the field's response): 36 s on 4 vCPUs (AMD EPYC).", "pydefect, finite-size charge corrections, 13 runs: 2 s each on 4 vCPUs, summing to 26 s.", "Its runs, timed or not, include those on the perfect crystal, and the semilocal search for the defect's structures."]}}